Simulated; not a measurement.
{"title": "On bare Cr₂O₃(01-12), one Cr atom takes 3 hfac", "sort": "removal by an acid", "process": "A model of a step in thermal atomic layer etching. Materials and reagents are varied systematically, so this pair needn't be a known or workable etch.", "surface": "bare Cr₂O₃(01-12). The reacting atom is one of the top Cr atoms, chosen for its low coordination. It starts with 5 O as neighbours.", "notation": "Each energy is that of its equation's right side less the left, so it's negative where energy is released. What isn't in square brackets is a gas. hfac is hexafluoroacetylacetonate.", "series": [{"series": "On oxides, a metal atom takes 3 hfac", "what_changes": "the surface", "here": "bare Cr₂O₃(01-12)"}, {"series": "On bare Cr₂O₃(01-12), one Cr atom takes 3 of an anionic ligand", "what_changes": "the ligand", "here": "hfac"}, {"series": "On bare Cr₂O₃(01-12), one Cr atom takes one hfac after another", "what_changes": "their number", "here": 3}, {"series": "On oxides, a metal atom takes as many hfac as its valence", "what_changes": "the surface", "here": "bare Cr₂O₃(01-12)"}], "method": {"slab": "The slab was cut from the crystal, at r²SCAN+rVV10's lattice, as a stoichiometric and nonpolar one whose ending the learned potential PET-MAD chose. Both its sides were relaxed in r²SCAN+rVV10 before its lowest atoms were held. Its ions start in high spin, in an antiferromagnetic order. The searches for lower electronic states keep that order, and no Hubbard U is used. For this record DFT relaxed all but the 40 held atoms of the slab's 150 (Cr₆₀O₉₀), in a periodic cell of 11.22 by 11.79 Å at 86° (1.32 nm²) that is 30 Å high.", "dft": "Plane-wave PAW DFT in our DFT code, with a cutoff of 570 eV (around which the plane waves fade out), the Γ point alone, Gaussian smearing of 0.02 eV and a dipole correction. Each gas is one molecule in a box, at the same cutoff. Structures were converged on r²SCAN+rVV10's own forces, to 0.03 eV/Å unless a doubt says otherwise, by our optimiser, in which a learned potential only chooses the next point. Each energy is then a single point with a search for lower electronic states, magnetic ones included. The values in HSE06-D3(BJ), rev-vdW-DF2, RPBE and ωB97M-V are such single points on r²SCAN+rVV10's structures, and not those methods' own minima or saddles. RPBE has no dispersion term, so can put a state that dispersion binds, as it does a large adsorbed molecule, far too high.", "search": "Each changed surface was searched with the potential PET-MAD-S 1.6, learned from r²SCAN without spin, with D3(BJ) added, in 528 to 672 relaxations from random starts, short hot dynamics, ligands placed anew, hops of anions and hops of protons. That potential was shown Ga in place of Cr. The lowest forms were then annealed and ranked again by a second learned potential, for further starts. Only forms in which every ligand is whole and bonded to the reacting atom, and no other metal atom has moved by over 1.6 Å, were counted. Those counts include a deeper search, from new starts and with more moves of anions, for the surface with 2 hfac on its Cr atom and 2 H on its O atoms, the surface with 3 hfac on its Cr atom and 3 H on its O atoms and the surface without its Cr atom and with 3 H in its place. The vacancy was also searched without the limit on moves, which gained 0.1 eV at most. Molecules' shapes and spins were searched with the learned potential OrbMol-v2. DFT relaxed the lowest one or few of each, and its own lowest is given. A lower form may exist.", "crystal": "The bulk crystal is Cr₂O₃ in the space group R-3c, relaxed in r²SCAN+rVV10, with a 5×5×5 mesh of k-points. It starts as an antiferromagnet, and its largest moment in μB ends at 2.7 in HSE06-D3(BJ), 2.5 in RPBE, 2.5 in rev-vdW-DF2, 2.6 in r²SCAN+rVV10 and 2.7 in ωB97M-V."}, "known_errors": ["This sort missed our check against whether acetylacetone etches oxide powders continuously, a little or not at all, which tests only an order. Over 9 cases, the energy of an atom's whole removal from one flat face in r²SCAN+rVV10 put 7 of 20 like pairs (35%) in the measured order, where the mark was 75% and chance gives 50%. So these energies alone don't tell which oxides an acid etches. No other acid was tested. Split afterwards, 4 of 6 pairs of one valence were right, but only 3 of the other 14. The likely reason is that these energies lack the entropy of the gas that is used up, and so favour a metal that takes more ligands.", "A search with twice the effort and another seed led DFT to a form of one of the changed surfaces over 0.1 eV lower in 11 of 46 repeated cases (by up to 1.33 eV). Those repeats were made without any deeper search. On halides, slabs with 1.5 to 2.1 times the atoms changed 12 cases' energies by 0.076 eV on average (2.1% of their mean size), and by at most 0.22. VASP, on the same structures and where it found the same total moments, changed 26 cases' energies by 0.035 eV on average (1.3% of their mean size), and by at most 0.18. A finer k-mesh changed 24 cases' energies by 0.007 eV on average (0.2% of their mean size), and by at most 0.08.", "With two or more ligands on the atom, one search alone can miss a far lower form. ", "Molecules and crystals passed our check of the changes between like cases, against measured or tabulated enthalpies, which include the vibrations that these energies lack. r²SCAN+rVV10's mean errors, with their shares of the enthalpies' mean size, were 0.17 eV (5%) for 19 sublimations of halides, 0.10 eV (9%) for 13 gaseous dimers and adducts, 0.31 eV (33%) for 9 gas reactions that each exchange two to four F for Cl (half of it from InF₃ alone) and 0.33 eV (35%) for 4 reactions that form gaseous acetylacetonates. In the first two groups its values mostly lie above the enthalpies. On r²SCAN+rVV10's structures the four shares were 4, 8, 50 and 52% in HSE06-D3(BJ); 11, 10, 39 and 46% in rev-vdW-DF2; 43, 42, 41 and 53% in RPBE; 4, 5, 35 and 24% in ωB97M-V.", "Energies are electronic ones, extrapolated to no smearing, with no zero-point, thermal or entropy terms and no spin–orbit coupling. They hold for this slab and coverage, and the slab's size wasn't varied for this case.", "These are differences between minima. No barrier was calculated, nor any decomposition of the ligands, and each gas is the one written molecule, though some would condense or form larger ones."], "doubts": ["Some of these results are doubtful; see the notes after them."], "values": [{"quantity": "energy to take up the last ligand from its acid", "definition": "[the surface with 2 hfac on its Cr atom and 2 H on its O atoms] + Hhfac → [the surface with 3 hfac on its Cr atom and 3 H on its O atoms]", "eV": {"r²SCAN+rVV10": -2.19, "HSE06-D3(BJ)": -1.66, "rev-vdW-DF2": -1.39, "RPBE": 0.83}, "agreement": "The 3 methods with dispersion agree on the sign, and span 0.80 eV, or 37% of r²SCAN+rVV10's value. RPBE, without dispersion, has the opposite sign to r²SCAN+rVV10."}, {"quantity": "energy for the atom to leave with its ligands", "definition": "[the surface with 3 hfac on its Cr atom and 3 H on its O atoms] → [the surface without its Cr atom and with 3 H in its place] + Cr(hfac)₃", "eV": {"r²SCAN+rVV10": 4.97, "HSE06-D3(BJ)": 4.17, "rev-vdW-DF2": 3.38, "RPBE": -1.22}, "agreement": "The 3 methods with dispersion agree on the sign, and span 1.59 eV, or 32% of r²SCAN+rVV10's value. RPBE, without dispersion, has the opposite sign to r²SCAN+rVV10."}, {"quantity": "energy of the whole removal from this site", "definition": "[the starting surface] + 3 Hhfac → [the surface without its Cr atom and with 3 H in its place] + Cr(hfac)₃", "eV": {"r²SCAN+rVV10": -2.64, "HSE06-D3(BJ)": -2.3, "rev-vdW-DF2": -2.21, "RPBE": -1.55, "ωB97M-V": -2.6}, "agreement": "The 4 methods with dispersion agree on the sign, and span 0.43 eV, or 16% of r²SCAN+rVV10's value. RPBE, without dispersion, has the same sign as r²SCAN+rVV10."}, {"quantity": "energy of the whole removal from the bulk crystal", "definition": "[one Cr atom's share of the bulk crystal] + 3 Hhfac → Cr(hfac)₃ + 1.5 H₂O", "eV": {"r²SCAN+rVV10": -0.72, "HSE06-D3(BJ)": -0.55, "rev-vdW-DF2": -0.66, "RPBE": -0.8, "ωB97M-V": -0.65}, "agreement": "The 4 methods with dispersion agree on the sign, and span 0.17 eV, or 24% of r²SCAN+rVV10's value. RPBE, without dispersion, has the same sign as r²SCAN+rVV10."}], "notes": ["In the search for the surface with 2 hfac on its Cr atom and 2 H on its O atoms, the learned potential met a form 0.77 eV below its own lowest, in which a ligand was no longer bonded to the reacting atom, and which DFT didn't calculate. That form was passed over, so the state may be metastable.", "With 2 hfac, the Cr atom has moved 2.1 Å from its site, and is already partly removed.", "In the search for the surface with 3 hfac on its Cr atom and 3 H on its O atoms, the learned potential met a form 1.13 eV below its own lowest, in which a ligand was no longer bonded to the reacting atom, and which DFT didn't calculate. That form was passed over, so the state may be metastable.", "With 3 hfac, the Cr atom has moved 2.3 Å from its site, and is already partly removed.", "HSE06-D3(BJ)'s values are less sure, since the program warned of Cr(hfac)₃ (dispersion reference change).", "D3's coefficients for Cr switch near these structures, by a step of about 0.07 eV for each such atom, so HSE06-D3(BJ)'s values, and any that build on them, are less sure."], "states": {"about": "All of these are r²SCAN+rVV10's, unless a key names another method. An atom's number is its place in the cell, and a bonded neighbour is any atom within about 1.3 times the sum of the covalent radii. Atoms' moments are Hirshfeld's. A slab's gap and edges are those of the whole thin slab at its k-points, surface states and underside included, so they aren't the material's own. Where a molecule has no bound empty level, its LUMO is a state of its box. The dipole is the whole cell's, and is positive where its positive end is on top. Numbers differ from state to state. Positions are those of the reacting atom, its ligands and their bonded neighbours, or of the atoms around a vacancy, with the vacuum along +z.", "each": [{"state": "the starting surface", "formula": "Cr₆₀O₉₀", "bonded_neighbours_Å": {"Cr60": "O133 1.88, O130 1.92, O131 1.94, O117 1.98, O127 2.04"}, "bonds_that_tie_it_to_the_surface_Å": {"Cr60": [1.88, 1.92, 1.94, 1.98, 2.04]}, "bader_charges_e": {"Cr60": 1.8}, "moments_muB": {"cell": 0.0, "Cr60": 2.66, "sizes on the other Cr": "2.56 to 2.66"}, "gap_eV": {"r²SCAN+rVV10": 1.7, "HSE06-D3(BJ)": 3.54}, "band_edges_from_the_vacuum_eV": {"r²SCAN+rVV10": {"highest_filled": -5.16, "lowest_empty": -3.45}, "HSE06-D3(BJ)": {"highest_filled": -6.39, "lowest_empty": -2.85}}, "dipole_e_Å": 0.0, "positions_Å": "Cr60 1.31 7.80 14.93; O117 2.99 8.68 14.37; O127 2.21 6.06 14.37; O130 0.54 7.76 13.18; O131 -0.12 6.57 15.38; O133 0.35 9.36 15.38"}, {"state": "the surface with 2 hfac on its Cr atom and 2 H on its O atoms", "formula": "Cr₆₀C₁₀H₄O₉₄F₁₂", "other_starts_relaxed_by_dft_lie_higher_by_eV": [0.0, 0.0, 0.29], "bonded_neighbours_Å": {"Cr60": "O133 1.90, O117 1.96, O138 1.97, O167 1.99, O179 2.00, O152 2.11", "H151": "O131 0.98", "H166": "O136 0.97"}, "bonds_that_tie_it_to_the_surface_Å": {"Cr60": [1.9, 1.96, 1.97]}, "ligands'_bonds_to_metal_atoms_Å": ["hfac: O152–Cr53 2.07, O152–Cr60 2.11, F163–Cr39 2.18, O164–Cr59 1.97", "hfac: O167–Cr60 1.99, O179–Cr60 2.00"], "rise_from_its_starting_place_Å": 1.2, "bader_charges_e": {"Cr60": 1.88, "O152": -1.27, "O164": -1.21, "O167": -1.19, "O179": -1.2, "sum over the ligands": -1.56}, "moments_muB": {"cell": 0.0, "Cr60": 2.66, "sizes on the other Cr": "2.54 to 2.67"}, "gap_eV": {"r²SCAN+rVV10": 0.81, "HSE06-D3(BJ)": 2.21}, "dipole_e_Å": 0.14}, {"state": "the surface with 3 hfac on its Cr atom and 3 H on its O atoms", "formula": "Cr₆₀C₁₅H₆O₉₆F₁₈", "other_starts_relaxed_by_dft_lie_higher_by_eV": [0.12, 0.12, 0.2, 0.2], "bonded_neighbours_Å": {"Cr60": "O117 1.95, O138 1.95, O133 1.96, O180 1.99, O151 2.01, O165 2.05", "H179": "O131 0.97", "H194": "O133 1.00", "H195": "O136 0.97"}, "bonds_that_tie_it_to_the_surface_Å": {"Cr60": [1.95, 1.95, 1.96]}, "ligands'_bonds_to_metal_atoms_Å": ["hfac: O151–Cr60 2.01", "hfac: O165–Cr53 2.06, O165–Cr60 2.05, F175–Cr39 2.18, O177–Cr59 1.98", "hfac: O180–Cr60 1.99, F191–Cr38 2.15, O192–Cr33 1.98"], "rise_from_its_starting_place_Å": 1.3, "bader_charges_e": {"Cr60": 1.92, "O151": -1.22, "O163": -1.2, "O165": -1.26, "O177": -1.22, "O180": -1.22, "O192": -1.23, "sum over the ligands": -2.38}, "moments_muB": {"cell": 0.0, "Cr60": 2.68, "sizes on the other Cr": "2.54 to 2.67"}, "gap_eV": {"r²SCAN+rVV10": 0.72, "HSE06-D3(BJ)": 2.14}, "band_edges_from_the_vacuum_eV": {"r²SCAN+rVV10": {"highest_filled": -4.86, "lowest_empty": -4.14}, "HSE06-D3(BJ)": {"highest_filled": -5.94, "lowest_empty": -3.8}}, "dipole_e_Å": 0.19, "positions_Å": "Cr33 0.50 11.38 14.99; Cr36 -2.06 6.50 14.95; Cr38 -0.46 14.87 14.92; Cr39 7.47 13.58 14.94; Cr53 4.98 8.97 14.96; Cr57 2.37 4.14 14.94; Cr59 3.94 12.49 15.02; Cr60 2.31 9.38 16.23; O117 3.02 8.76 14.52; O131 -0.20 6.48 15.45; O133 0.47 9.41 15.54; O136 4.69 6.96 15.45; O138 2.41 11.16 15.43; O151 2.15 7.51 16.95; C152 1.58 6.74 17.77; C153 2.36 5.44 18.02; F154 3.67 5.57 17.83; F155 2.16 4.90 19.21; F156 1.92 4.49 17.10; C157 0.32 6.73 18.34; C158 -0.77 7.57 18.06; C159 -2.17 6.97 18.30; F160 -2.91 7.75 19.08; F161 -2.20 5.73 18.79; F162 -2.81 6.93 17.07; O163 -0.84 8.72 17.59; H164 0.08 5.84 18.90; O165 4.27 9.44 16.83; C166 5.04 9.59 17.87; C167 5.14 8.36 18.78; F168 5.84 8.60 19.89; F169 5.72 7.34 18.13; F170 3.91 7.95 19.15; C171 5.82 10.67 18.15; C172 5.70 11.93 17.50; C173 6.74 12.97 17.94; F174 6.32 13.59 19.05; F175 6.89 13.98 17.01; F176 7.94 12.45 18.17; O177 4.76 12.32 16.80; H178 6.54 10.58 18.96; H179 0.23 7.35 15.51; O180 1.82 9.94 18.08; C181 1.66 10.77 19.00; C182 2.12 10.26 20.38; F183 1.61 10.98 21.40; F184 3.46 10.33 20.48; F185 1.75 8.99 20.56; C186 1.16 12.07 18.96; C187 0.50 12.62 17.87; C188 0.04 14.09 18.03; F189 -1.27 14.21 18.20; F190 0.65 14.73 19.03; F191 0.38 14.81 16.90; O192 0.14 12.07 16.81; H193 1.23 12.66 19.86; H194 -0.10 9.24 16.35; H195 4.03 6.84 16.15"}, {"state": "Hhfac", "formula": "C₅H₂O₂F₆", "bonded_neighbours_Å": {"H1": "O14 1.01"}, "bader_charges_e": {"H1": 0.65, "O14": -1.16}}, {"state": "the surface without its Cr atom and with 3 H in its place", "formula": "Cr₅₉H₃O₉₀", "other_starts_relaxed_by_dft_lie_higher_by_eV": [0.13, 0.22, 0.26], "bonded_neighbours_Å": {"H150": "O135 0.97", "H151": "O132 0.98", "H152": "O130 0.97", "O132": "H151 0.98, Cr33 1.99, Cr34 2.02", "O129": "Cr47 1.88, Cr34 1.89, Cr13 1.93", "O130": "H152 0.97, Cr36 1.91, Cr13 2.01", "O116": "Cr48 1.92, Cr53 1.95, Cr49 1.96", "O126": "Cr49 1.89, Cr57 1.90, Cr13 1.94"}, "moments_muB": {"cell": -3.0, "sizes on the other Cr": "2.54 to 2.67"}, "gap_eV": {"r²SCAN+rVV10": 1.39, "HSE06-D3(BJ)": 3.06}, "dipole_e_Å": 0.19, "positions_Å": "O116 3.07 8.73 14.39; O126 2.26 5.99 14.35; O129 0.50 7.75 13.10; O130 -0.21 6.54 15.50; O132 0.46 9.34 15.41; O135 4.69 6.99 15.48; H150 3.95 6.80 16.08; H151 1.37 8.99 15.26; H152 0.10 7.45 15.64"}, {"state": "Cr(hfac)₃", "formula": "CrC₁₅H₃O₆F₁₈", "bonded_neighbours_Å": {"Cr1": "O42 1.95, O2 1.95, O30 1.95, O28 1.95, O14 1.95, O16 1.95"}, "bader_charges_e": {"Cr1": 1.95, "O2": -1.17, "O14": -1.17, "O16": -1.17, "O28": -1.17, "O30": -1.17, "O42": -1.17}, "moments_muB": {"molecule": 3.0, "Cr1": 2.66}, "homo_lumo_gap_eV": {"r²SCAN+rVV10": 2.25, "HSE06-D3(BJ)": 3.55}, "positions_Å": "Cr1 9.97 11.13 10.09; O2 8.74 11.89 11.39; C3 8.88 11.89 12.65; C4 7.72 12.58 13.38; F5 7.64 13.86 12.99; F6 6.57 11.98 13.09; F7 7.88 12.57 14.71; C8 9.93 11.36 13.38; C9 11.01 10.74 12.75; C10 12.15 10.16 13.60; F11 12.26 8.84 13.38; F12 11.95 10.34 14.91; F13 13.31 10.73 13.27; O14 11.19 10.57 11.52; H15 9.92 11.43 14.46; O16 9.06 9.41 10.25; C17 9.35 8.35 9.63; C18 8.45 7.16 10.01; F19 8.57 6.91 11.32; F20 7.17 7.46 9.76; F21 8.76 6.05 9.35; C22 10.36 8.16 8.69; C23 11.21 9.21 8.33; C24 12.29 8.97 7.27; F25 12.31 7.70 6.83; F26 12.09 9.77 6.22; F27 13.50 9.24 7.78; O28 11.20 10.39 8.76; H29 10.49 7.19 8.24; O30 8.76 11.63 8.64; C31 8.79 12.72 8.00; C32 7.72 12.78 6.90; F33 7.90 11.78 6.03; F34 6.50 12.64 7.44; F35 7.75 13.93 6.23; C36 9.64 13.80 8.18; C37 10.63 13.78 9.17; C38 11.54 15.00 9.35; F39 11.39 15.49 10.59; F40 11.26 15.97 8.48; F41 12.82 14.65 9.19; O42 10.88 12.85 9.98; H43 9.54 14.67 7.56"}, {"state": "H₂O", "formula": "H₂O", "bonded_neighbours_Å": {"H1": "O2 0.96"}, "bader_charges_e": {"H1": 0.57, "O2": -1.14}}]}, "notes_on_the_results": {"doubts": ["In the surface with 2 hfac on its Cr atom and 2 H on its O atoms the ligands come within 2.8 Å of their periodic images, so its energy is that of a crowded layer.", "In the surface with 3 hfac on its Cr atom and 3 H on its O atoms the ligands come within 2.7 Å of their periodic images, so its energy is that of a crowded layer."]}, "run_times": ["r²SCAN+rVV10 relaxation in our DFT code, with the learned potential PET-MAD choosing the steps, 18 runs (150 to 195 atoms): 274 to 1,400 s each on 16 vCPUs (AMD EPYC, Intel Xeon).", "r²SCAN+rVV10 single point in our DFT code, with a search for lower electronic states, 18 runs (150 to 195 atoms): 127 to 1,017 s each on 16 vCPUs (AMD EPYC, Intel Xeon).", "search for low forms with the learned potential PET-MAD and D3(BJ), 9 runs (152 to 195 atoms): 1,580 to 5,938 s each on 16 vCPUs (AMD EPYC, Intel Xeon).", "search for low forms with the learned potential PET-MAD and D3(BJ) (150 atoms): 2,952 s on 32 vCPUs (AMD EPYC).", "rev-vdW-DF2 single point in our DFT code, with a search for lower electronic states, 5 runs (150 to 195 atoms): 69 to 450 s each on 16 vCPUs (AMD EPYC, Intel Xeon).", "RPBE single point in our DFT code, with a search for lower electronic states, 5 runs (150 to 195 atoms): 64 to 226 s each on 16 vCPUs (AMD EPYC, Intel Xeon).", "HSE06-D3(BJ) single point in our DFT code, with a search for lower electronic states, 3 runs (150 to 152 atoms): 23 to 34 s each on one H200.", "ωB97M-V single point in our DFT code, with a search for lower electronic states, 3 runs (150 to 152 atoms): 69 to 76 s each on one H200.", "anneals by molecular dynamics, and relaxations with a learned potential, and not DFT, 4 runs (152 to 195 atoms): 66 to 126 s each on one shared H100.", "HSE06-D3(BJ) single point in our DFT code, with a search for lower electronic states, 2 runs (180 to 195 atoms): 35 to 41 s each on one H100.", "search for a molecule's low forms with the learned potential OrbMol-v2, 3 runs (3 to 43 atoms): 8 to 770 s each on 8 vCPUs (AMD EPYC).", "r²SCAN+rVV10 relaxation of a molecule in our DFT code, with the learned potential OrbMol-v2 choosing the steps, 3 runs (3 to 43 atoms): 14 to 344 s each on 16 vCPUs (AMD EPYC).", "r²SCAN+rVV10 single point of a molecule in our DFT code, with a search for lower electronic states, 2 runs (15 to 43 atoms): 29 to 178 s each on 16 vCPUs (AMD EPYC).", "rev-vdW-DF2 single point of a molecule in our DFT code, with a search for lower electronic states, 2 runs (15 to 43 atoms): 20 to 94 s each on 16 vCPUs (AMD EPYC, Intel Xeon).", "RPBE single point of a molecule in our DFT code, with a search for lower electronic states, 2 runs (15 to 43 atoms): 13 to 115 s each on 16 vCPUs (AMD EPYC, Intel Xeon).", "HSE06-D3(BJ) single point of a molecule in our DFT code, with a search for lower electronic states (15 atoms): 19 s on one H200.", "ωB97M-V single point of a molecule in our DFT code, with a search for lower electronic states (15 atoms): 22 s on one H200.", "HSE06-D3(BJ) single point of a molecule in our DFT code, with a search for lower electronic states (43 atoms): 307 s on 16 vCPUs (Intel Xeon).", "a run of our DFT code that needed more memory (43 atoms): 256 s on 16 vCPUs (Intel Xeon).", "ωB97M-V single point of a molecule in our DFT code, with a search for lower electronic states (43 atoms): 508 s on 32 vCPUs (AMD EPYC).", "r²SCAN+rVV10 single point of a molecule in our DFT code, with a search for lower electronic states (3 atoms): 32 s on 8 vCPUs (AMD EPYC).", "rev-vdW-DF2 single point of a molecule in our DFT code, with a search for lower electronic states (3 atoms): 18 s on 8 vCPUs (AMD EPYC).", "RPBE single point of a molecule in our DFT code, with a search for lower electronic states (3 atoms): 11 s on 8 vCPUs (AMD EPYC).", "HSE06-D3(BJ) single point of a molecule in our DFT code, with a search for lower electronic states (3 atoms): 20 s on 8 vCPUs (AMD EPYC).", "ωB97M-V single point of a molecule in our DFT code, with a search for lower electronic states (3 atoms): 66 s on 8 vCPUs (AMD EPYC).", "r²SCAN+rVV10 single point of the bulk crystal in our DFT code, with a search for lower electronic states (10 atoms): 11 s on 16 vCPUs (AMD EPYC).", "rev-vdW-DF2 single point of the bulk crystal in our DFT code, with a search for lower electronic states (10 atoms): 7 s on 16 vCPUs (AMD EPYC).", "RPBE single point of the bulk crystal in our DFT code, with a search for lower electronic states (10 atoms): 6 s on 16 vCPUs (AMD EPYC).", "HSE06-D3(BJ) single point of the bulk crystal in our DFT code, with a search for lower electronic states (10 atoms): 14 s on one H200.", "ωB97M-V single point of the bulk crystal in our DFT code, with a search for lower electronic states (10 atoms): 18 s on one H200."]}